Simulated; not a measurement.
{"material": "amorphous SiO₂/largely crystalline HfO₂ with an oxide layer of 50% Ba and 50% Te", "family": "dipole layers between amorphous silica and largely crystalline hafnia", "design": {"dopant": "Te", "codopant": "Ba", "share": 50}, "added_cations_1e14_per_cm2": {"Ba": 3.63, "Te": 3.63}, "method": "Learned potentials made this structure. NEP89 quenched the two films, and PET-MAD relaxed them, and then, with every mass set to 25 u, melted the middle of the stack at 5000 K, held it at 3200 K for 4.5 ps, cooled it to 1400 K in 9 ps and then to 100 K, and relaxed it. r²SCAN at 500 eV (PAW, Γ point, dipole correction) then relaxed it for up to 12 steps, towards 0.12 eV/Å. Atoms tagged 0 stayed where the potentials put them, and those tagged 2 moved as one body. The undoped stacks' and crystalline oxides' values were calculated beforehand in the DFT code, with the same PAW files. A threshold shift is the vacuum step of a blank, which is the same stack with a layer of HfO₂, less this stack's.", "check_against_measurements": "This method missed its check: for six elements, differences between mean shifts were 0.32 V off, where 0.25 was allowed and predicting no change gives 0.44. That supports a large change's direction, and not its size. The other quantities are unchecked. No measured shift was compared for Ba. No measured shift was compared for Te.", "limits": "There is no silicon channel, gate metal or fixed charge, and the layer was put at the interface by hand. The potentials have no explicit long-range electrostatics. PET-MAD's energies favour large dipoles more than r²SCAN's do, so it probably exaggerates differences between layers. The slab's free faces can set its gap. The melt's height is fixed by an assumed volume for each oxide, which the added thickness mostly repeats.", "note": "This is one small glass. Its step scatters from glass to glass by 0.6 to 1.2 V, depending on the layer, so only the mean of many is a prediction. A state's shares are as the DFT code divides it among the atoms, and another division would give other shares.", "zero_of_the_shifts": "The blank only adds HfO₂ to HfO₂, which should shift nothing, yet its vacuum step lies 0.26 ± 0.05 V from that of the stack with no layer, for an unknown cause. So the zero of these shifts is unsure by about that much, and those from the blank were mostly more negative than the measured ones.", "threshold_shift_of_all_cells_V": {"mean": -1.042, "standard_error": 0.08, "cells": 127, "mean_from_the_stack_with_no_layer": -0.766}, "r2SCAN": {"vacuum_step_hafnia_less_silica_eV": -1.593, "slab_gap_eV": 3.087, "highest_filled_state_shares": {"Si": 0.03, "O": 0.95, "Hf": 0.0, "Ba": 0.01, "Te": 0.0}, "lowest_empty_state_shares": {"Si": 0.04, "O": 0.47, "Hf": 0.04, "Ba": 0.01, "Te": 0.45}, "threshold_shift_V": -0.248, "largest_force_left_eV_per_angstrom": 0.081, "dopants": {"Ba": {"effective_coordination_number": 6.14, "oxygen_bond_angstrom": 2.709, "share_of_its_oxygens_on_Si": 0.73, "share_of_its_oxygens_on_Hf": 0.36}, "Te": {"effective_coordination_number": 2.99, "oxygen_bond_angstrom": 1.896, "share_of_its_oxygens_on_Si": 0.25, "share_of_its_oxygens_on_Hf": 0.67}}, "Si_O_Si_bridges": 40, "oxygens_on_one_Si": 15, "O_O_bonds": 0}, "structure_from_the_learned_potentials": {"cell_angstrom": [10.5, 10.5, 30.0], "elements": "Si O O O O Si Si O O O Si O Si O O Si Si O Si Si O O O O O O O Si O O Si O O O O O O O Si O Si Si O O Si O Si O O O O Si O O O O Si O O O Si O O Si O O Si O O Si Si Si O O O O Hf O O Hf Hf O O O O O Hf O O O O O Hf O O O Hf O O O O O O Hf O O Hf Hf Hf O O O O O Hf O O Hf Hf Hf O O Hf O O Hf O O O O Hf Hf O O Hf O Hf O Hf Hf O Hf Hf O O Ba O Ba O Te Te O O Ba O O Te Ba O O Te O O O", "tags": "11111010010010001101010101001101001111001001101010010010000111100101101111211121121112111212112221221111212212122111111222222121212211222212222211111111111111111111", "positions_angstrom": [[6.944, 5.49, 18.051], [6.274, 8.844, 12.234], [1.557, 6.371, 12.038], [0.564, 9.984, 12.16], [8.202, 3.129, 12.242], [1.683, 9.349, 5.965], [9.18, 6.831, 9.707], [3.358, 4.165, 8.561], [4.925, 0.256, 5.723], [8.35, 7.926, 10.623], [9.61, 0.079, 6.15], [5.833, 0.377, 8.19], [3.805, 1.641, 11.44], [0.012, 7.313, 8.842], [5.95, 8.423, 5.394], [5.747, 9.278, 8.46], [7.212, 2.03, 9.714], [4.647, 2.62, 12.341], [7.364, 8.308, 6.238], [9.698, 2.656, 12.244], [2.105, 6.207, 7.809], [0.267, 3.939, 12.345], [8.967, 1.576, 5.972], [7.41, 8.691, 17.466], [4.511, 8.769, 7.514], [5.338, 8.795, 9.907], [7.072, 8.589, 7.821], [4.584, 9.181, 5.92], [10.315, 1.769, 10.998], [2.249, 1.423, 11.924], [1.116, 0.447, 8.27], [4.5, 0.146, 11.634], [8.209, 4.13, 6.662], [3.106, 8.949, 5.242], [7.778, 6.874, 13.07], [6.667, 6.136, 16.555], [7.324, 0.806, 10.661], [3.61, 8.222, 11.898], [8.014, 2.541, 6.894], [8.266, 6.064, 8.562], [7.796, 8.176, 12.191], [0.682, 6.831, 7.437], [0.907, 7.991, 6.359], [9.727, 1.41, 13.449], [4.892, 9.106, 11.42], [1.533, 2.036, 8.255], [9.954, 10.297, 13.284], [8.243, 2.182, 8.466], [1.431, 4.834, 10.003], [2.145, 10.183, 7.277], [6.48, 2.259, 6.486], [1.026, 0.699, 11.165], [10.131, 0.107, 7.707], [10.202, 5.732, 6.781], [8.074, 0.659, 18.549], [7.892, 6.78, 6.068], [8.597, 5.654, 7.012], [3.987, 2.076, 7.295], [8.492, 9.428, 5.83], [9.676, 5.778, 10.844], [0.608, 5.206, 11.346], [3.556, 6.325, 10.19], [6.272, 3.258, 9.814], [5.31, 1.259, 6.927], [0.48, 10.253, 5.271], [3.626, 1.904, 9.853], [3.064, 2.584, 8.494], [1.325, 10.443, 9.783], [4.028, 5.763, 12.822], [2.675, 5.5, 9.128], [3.205, 6.612, 11.806], [4.484, 9.758, 15.763], [9.791, 2.531, 19.554], [5.237, 0.639, 15.502], [1.977, 9.29, 22.944], [5.191, 8.192, 19.448], [0.253, 6.322, 17.305], [0.017, 9.947, 17.726], [8.975, 9.29, 22.942], [3.804, 9.681, 19.243], [9.106, 7.217, 20.678], [3.727, 8.964, 24.757], [10.344, 5.389, 20.875], [3.834, 0.146, 21.127], [2.426, 8.245, 19.631], [1.972, 1.318, 22.743], [8.918, 1.023, 20.535], [9.03, 9.341, 19.976], [3.67, 5.841, 21.022], [5.476, 4.039, 22.943], [7.447, 2.592, 20.593], [8.977, 4.042, 22.946], [5.606, 6.495, 20.619], [9.912, 1.983, 16.797], [3.725, 1.272, 24.697], [0.225, 6.524, 24.707], [3.727, 10.403, 23.226], [7.336, 3.927, 18.144], [7.226, 6.522, 24.702], [1.977, 4.042, 22.941], [3.949, 4.388, 15.778], [1.904, 5.811, 18.505], [0.33, 0.378, 21.05], [5.679, 1.614, 20.752], [0.228, 3.712, 24.756], [5.54, 0.382, 19.107], [5.476, 7.818, 24.333], [0.225, 10.405, 23.227], [0.62, 9.326, 19.599], [7.224, 3.713, 24.758], [9.921, 4.674, 18.129], [0.225, 8.966, 24.756], [8.974, 1.319, 22.746], [7.127, 0.076, 21.127], [1.749, 6.446, 20.391], [4.095, 2.639, 20.354], [0.402, 7.994, 21.213], [7.002, 9.317, 19.363], [8.622, 4.175, 19.785], [8.975, 7.819, 24.333], [8.977, 6.57, 22.749], [3.727, 6.522, 24.705], [5.475, 2.567, 24.332], [5.473, 1.318, 22.746], [0.225, 1.272, 24.699], [2.315, 1.69, 20.643], [7.224, 8.964, 24.757], [2.28, 2.419, 16.606], [5.474, 6.566, 22.749], [7.169, 7.885, 20.856], [8.976, 2.567, 24.332], [1.975, 7.82, 24.336], [2.105, 0.346, 19.177], [7.253, 5.246, 21.125], [0.226, 5.157, 23.233], [5.477, 9.289, 22.94], [3.727, 5.156, 23.231], [7.226, 1.271, 24.703], [0.673, 3.154, 17.874], [7.226, 5.154, 23.231], [1.974, 6.57, 22.752], [1.976, 2.567, 24.328], [7.227, 10.405, 23.229], [3.726, 3.713, 24.756], [3.056, 9.73, 14.8], [6.223, 4.839, 11.79], [5.498, 5.567, 18.798], [6.623, 1.114, 13.114], [1.557, 7.612, 16.079], [1.67, 8.506, 14.441], [7.497, 7.728, 15.771], [10.413, 7.435, 18.908], [1.742, 3.128, 19.49], [4.974, 2.456, 17.327], [0.135, 9.7, 14.683], [8.082, 6.215, 18.963], [2.379, 3.642, 15.146], [3.931, 6.698, 17.053], [3.859, 9.629, 17.266], [8.611, 9.467, 12.937], [9.083, 0.326, 16.95], [1.053, 4.63, 16.137], [9.222, 6.989, 16.155], [5.298, 8.389, 15.488]]}, "structure_after_r2SCAN": {"cell_angstrom": [10.5, 10.5, 30.0], "elements": "Si O O O O Si Si O O O Si O Si O O Si Si O Si Si O O O O O O O Si O O Si O O O O O O O Si O Si Si O O Si O Si O O O O Si O O O O Si O O O Si O O Si O O Si O O Si Si Si O O O O Hf O O Hf Hf O O O O O Hf O O O O O Hf O O O Hf O O O O O O Hf O O Hf Hf Hf O O O O O Hf O O Hf Hf Hf O O Hf O O Hf O O O O Hf Hf O O Hf O Hf O Hf Hf O Hf Hf O O Ba O Ba O Te Te O O Ba O O Te Ba O O Te O O O", "tags": "11111010010010001101010101001101001111001001101010010010000111100101101111211121121112111212112221221111212212122111111222222121212211222212222211111111111111111111", "positions_angstrom": [[7.39, 5.535, 17.735], [6.333, 8.83, 12.213], [1.566, 6.403, 12.002], [0.565, 9.948, 12.066], [8.276, 3.129, 12.201], [1.683, 9.349, 5.965], [9.191, 6.817, 9.703], [3.358, 4.165, 8.561], [4.925, 0.256, 5.723], [8.379, 7.91, 10.638], [9.61, 0.079, 6.15], [5.833, 0.377, 8.19], [3.827, 1.628, 11.447], [0.012, 7.313, 8.842], [5.95, 8.423, 5.394], [5.747, 9.278, 8.46], [7.256, 1.976, 9.73], [4.629, 2.621, 12.378], [7.364, 8.308, 6.238], [9.774, 2.66, 12.22], [2.105, 6.207, 7.809], [0.331, 3.946, 12.343], [8.967, 1.576, 5.972], [7.799, 8.647, 17.254], [4.511, 8.769, 7.514], [5.362, 8.771, 9.903], [7.072, 8.589, 7.821], [4.584, 9.181, 5.92], [10.391, 1.793, 10.961], [2.288, 1.348, 11.948], [1.116, 0.447, 8.27], [4.576, 0.154, 11.606], [8.209, 4.13, 6.662], [3.106, 8.949, 5.242], [7.895, 6.926, 13.144], [7.145, 6.147, 16.217], [7.433, 0.715, 10.615], [3.666, 8.218, 11.886], [8.014, 2.541, 6.894], [8.266, 6.064, 8.562], [7.856, 8.197, 12.195], [0.682, 6.831, 7.437], [0.907, 7.991, 6.359], [9.81, 1.404, 13.404], [4.948, 9.108, 11.413], [1.533, 2.036, 8.255], [10.039, 10.294, 13.246], [8.243, 2.182, 8.466], [1.438, 4.833, 9.998], [2.145, 10.183, 7.277], [6.48, 2.259, 6.486], [1.066, 0.687, 11.133], [10.131, 0.107, 7.707], [10.202, 5.732, 6.781], [8.452, 0.693, 18.289], [7.892, 6.78, 6.068], [8.597, 5.654, 7.012], [3.987, 2.076, 7.295], [8.492, 9.428, 5.83], [9.687, 5.759, 10.837], [0.627, 5.215, 11.342], [3.57, 6.314, 10.188], [6.286, 3.168, 9.928], [5.31, 1.259, 6.927], [0.48, 10.253, 5.271], [3.615, 1.92, 9.869], [3.064, 2.584, 8.494], [1.374, 10.424, 9.76], [3.996, 5.765, 12.839], [2.675, 5.5, 9.128], [3.212, 6.62, 11.787], [4.759, 9.795, 15.54], [10.191, 2.544, 19.272], [5.49, 0.705, 15.374], [2.388, 9.354, 22.665], [5.572, 8.233, 19.249], [0.695, 6.347, 17.054], [0.398, 10.04, 17.489], [9.387, 9.354, 22.663], [4.196, 9.706, 18.988], [9.52, 7.251, 20.404], [4.139, 9.028, 24.478], [10.757, 5.428, 20.605], [4.245, 0.225, 20.861], [2.823, 8.308, 19.454], [2.384, 1.381, 22.463], [9.32, 1.053, 20.265], [9.432, 9.382, 19.716], [4.088, 5.856, 20.754], [5.887, 4.102, 22.664], [7.842, 2.624, 20.305], [9.388, 4.106, 22.667], [6.011, 6.521, 20.328], [10.295, 2.023, 16.534], [4.137, 1.335, 24.418], [0.636, 6.587, 24.428], [4.139, 10.467, 22.947], [7.757, 3.964, 17.842], [7.638, 6.586, 24.423], [2.389, 4.106, 22.662], [4.43, 4.315, 15.437], [2.367, 5.897, 18.23], [0.742, 0.434, 20.773], [6.077, 1.636, 20.469], [0.64, 3.776, 24.477], [5.931, 0.39, 18.829], [5.887, 7.882, 24.054], [0.637, 10.469, 22.948], [1.022, 9.368, 19.337], [7.636, 3.776, 24.479], [10.372, 4.689, 17.85], [0.637, 9.03, 24.477], [9.385, 1.382, 22.467], [7.524, 0.114, 20.855], [2.163, 6.489, 20.126], [4.516, 2.652, 19.956], [0.79, 8.045, 20.96], [7.393, 9.342, 19.095], [9.029, 4.197, 19.499], [9.387, 7.882, 24.054], [9.389, 6.633, 22.469], [4.139, 6.586, 24.426], [5.887, 2.63, 24.053], [5.885, 1.381, 22.467], [0.637, 1.336, 24.42], [2.715, 1.742, 20.36], [7.636, 9.027, 24.478], [2.693, 2.468, 16.359], [5.885, 6.629, 22.47], [7.586, 7.899, 20.57], [9.388, 2.631, 24.053], [2.387, 7.883, 24.057], [2.514, 0.412, 18.899], [7.672, 5.281, 20.83], [0.638, 5.221, 22.954], [5.888, 9.352, 22.661], [4.138, 5.22, 22.952], [7.638, 1.335, 24.424], [1.105, 3.164, 17.615], [7.638, 5.218, 22.952], [2.386, 6.633, 22.472], [2.388, 2.631, 24.049], [7.639, 10.469, 22.95], [4.137, 3.777, 24.477], [3.287, 9.862, 14.618], [6.234, 4.79, 11.862], [5.942, 5.651, 18.469], [6.726, 1.119, 13.058], [1.948, 7.698, 15.889], [1.925, 8.621, 14.286], [7.957, 7.766, 15.503], [10.857, 7.474, 18.649], [2.111, 3.22, 19.277], [5.347, 2.554, 17.174], [0.326, 9.743, 14.599], [8.536, 6.229, 18.658], [2.812, 3.644, 14.858], [4.364, 6.679, 16.641], [4.17, 9.543, 17.035], [8.673, 9.477, 12.951], [9.461, 0.383, 16.703], [1.575, 4.713, 15.876], [9.671, 7.039, 15.856], [5.577, 8.471, 15.136]]}, "run_times": ["melt and quench of 2 cells with the learned potential PET-MAD, 64 runs (164 atoms): 2,436 to 5,922 s each on 4 vCPUs (AMD EPYC, Intel Xeon).", "r²SCAN relaxation, 127 runs (164 atoms): 134 to 1,048 s each on 16 vCPUs (AMD EPYC, Intel Xeon).", "HSE06 single point, 4 runs (164 atoms): 400 to 877 s each on 16 vCPUs (AMD EPYC, Intel Xeon)."]}